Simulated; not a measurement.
{"series": "Capture at the levels of N_O–H_i in α-quartz SiO₂", "what_changes": "the charge", "about": "These values are gathered from the members' own records, and the series may have further members that aren't given here. A pair of members is compared in the methods that have both. The methods disagree on it if two put it in opposite orders, each by more than any stated margin, and it's otherwise too close to tell if one is within that margin. Signs are counted likewise. A percentage is null where the mean size is within the margin. Agreement between methods doesn't show that they're right.", "quantities": [{"quantity": "the level above the valence band, in eV", "methods_and_checks": ["DFT, in supercells of 120 to 224 sites, with the screened hybrid HSE06, r²SCAN with 1/ε∞ of exact exchange (DD-r²SCAN), the middle-range hybrid HISS and plain r²SCAN. Each has its own band edges and its own curves, along the line between the two charges' minima. A small v is a vacancy. HSE06's levels passed their lab check, missing 55 measured ones, mostly in Si, Ge and GaN, by 0.13 eV on average (10% of the gap), while HISS's and r²SCAN's failed it. HSE06's differences within a host missed by 0.14 eV, nearly their own mean size, its only three in oxides were about 0.4 eV too shallow, and no gate oxide or silicon nitride was checked."], "members": [{"member": "(+1/0)", "note": "Its own record has further notes.", "HSE06": 1.21, "DD-r²SCAN": 2.96, "HISS": 1.87, "r²SCAN": 0.47}, {"member": "(-1/-2)", "note": "-1 is never the stable charge. Its own record has further notes.", "HSE06": 6.33, "DD-r²SCAN": 8.04, "HISS": 7.0, "r²SCAN": 5.48}], "agreement": {"margin": 0.03, "all methods": {"on_each_member's_sign": {"agree": 2, "disagree": 0}, "on_each_pair's_order": {"agree": 1, "disagree": 0}}, "DD-r²SCAN against HSE06": {"on_each_member's_sign": {"agree": 2, "disagree": 0}, "on_each_pair's_order": {"agree": 1, "disagree": 0}, "mean_difference": 1.73, "mean_absolute_difference_as_percent_of_the_mean_size": 45.9, "mean_absolute_difference_in_changes_between_members_as_percent_of_their_mean_size": 0.8}, "HISS against HSE06": {"on_each_member's_sign": {"agree": 2, "disagree": 0}, "on_each_pair's_order": {"agree": 1, "disagree": 0}, "mean_difference": 0.665, "mean_absolute_difference_as_percent_of_the_mean_size": 17.6, "mean_absolute_difference_in_changes_between_members_as_percent_of_their_mean_size": 0.2}, "r²SCAN against HSE06": {"on_each_member's_sign": {"agree": 2, "disagree": 0}, "on_each_pair's_order": {"agree": 1, "disagree": 0}, "mean_difference": -0.795, "mean_absolute_difference_as_percent_of_the_mean_size": 21.1, "mean_absolute_difference_in_changes_between_members_as_percent_of_their_mean_size": 2.1}}}, {"quantity": "the mean of the two charges' relaxation energies, in eV", "methods_and_checks": ["DFT, in supercells of 120 to 224 sites, with the screened hybrid HSE06, r²SCAN with 1/ε∞ of exact exchange (DD-r²SCAN), the middle-range hybrid HISS and plain r²SCAN. Each has its own band edges and its own curves, along the line between the two charges' minima. A small v is a vacancy. These missed their lab check: 20 in HSE06, mostly in GaN, were too large by 0.17 eV on average (53% of their mean), as an offset and not a factor, though changes within a host were good to 28%."], "members": [{"member": "(+1/0)", "note": "Its own record has further notes. r²SCAN's rests on an extended curve.", "HSE06": 1.32, "DD-r²SCAN": 1.5, "HISS": 1.48, "r²SCAN": 1.15}, {"member": "(-1/-2)", "note": "-1 is never the stable charge. Its own record has further notes. DD-r²SCAN's rests on an extended curve. In HSE06, HISS and r²SCAN the relaxation energy of N_O–H_i(-2) is from a calculated point that the curves leave out, where the carrier has partly spread.", "HSE06": 2.78, "DD-r²SCAN": 3.33, "HISS": 3.15, "r²SCAN": 2.54}], "agreement": {"margin": 0.03, "all methods": {"on_each_member's_sign": {"agree": 2, "disagree": 0}, "on_each_pair's_order": {"agree": 1, "disagree": 0}}, "DD-r²SCAN against HSE06": {"on_each_member's_sign": {"agree": 2, "disagree": 0}, "on_each_pair's_order": {"agree": 1, "disagree": 0}, "mean_difference": 0.365, "mean_absolute_difference_as_percent_of_the_mean_size": 17.8, "mean_absolute_difference_in_changes_between_members_as_percent_of_their_mean_size": 25.3}, "HISS against HSE06": {"on_each_member's_sign": {"agree": 2, "disagree": 0}, "on_each_pair's_order": {"agree": 1, "disagree": 0}, "mean_difference": 0.265, "mean_absolute_difference_as_percent_of_the_mean_size": 12.9, "mean_absolute_difference_in_changes_between_members_as_percent_of_their_mean_size": 14.4}, "r²SCAN against HSE06": {"on_each_member's_sign": {"agree": 2, "disagree": 0}, "on_each_pair's_order": {"agree": 1, "disagree": 0}, "mean_difference": -0.205, "mean_absolute_difference_as_percent_of_the_mean_size": 10.0, "mean_absolute_difference_in_changes_between_members_as_percent_of_their_mean_size": 4.8}}}]}